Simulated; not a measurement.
{"formula": "Cu2ZnInS4", "space_group": "I-42m", "property": "orbital make-up of the electronic states", "method": {"name": "r²SCAN, with Löwdin's projections of the states", "program": "our DFT code", "known_error": "In our tests on 61 crystals, our DFT code and VASP agreed within 0.05 eV on a centre and 1 point on a share nine times in ten, but another choice of orbitals often changes a share by 10 to 60% of itself, and typically moves a centre by 0.1 eV, or by 0.3 for an early metal's d and 0.7 for a metal's p."}, "notes": ["Our DFT code projects the states on free atoms' orbitals, made orthogonal by Löwdin's method, and our own script averages over energy, so counts and shares are approximate.", "A shell's centre is the mean energy of the middle 80% of its filled states, over all its element's atoms, and its marks are the means around their 10% and 90% points. Its count includes its share of the bonds, so a formally empty shell has one too.", "In our tests against measurement (in arXiv:1505.05245 and arXiv:2007.11150), r²SCAN put the d states of Zn and Cd 1.6 to 3.2 eV too high.", "Energies are from the Fermi level, and states are counted down to −12 eV, or −17 for Zn 3d, In 5s, In 5p and S 3p. A shell may have gaps between its marks, so its centre is a mean and needn't be a level. Weight in a distant band can pull a mark far out, and the centre too.", "Densities of states are of both spins, and are converged to about 5%, except beside narrow peaks and in dips. Those at the Fermi level are averaged over about 0.1 eV, so beside a steep edge they take in its tail.", "The rest of the states lies in shells that aren't named, such as most elements' outer s, or in no orbital, as between the atoms. Most metals' empty p shells aren't projected on, so their neighbours' counts and shares take in part of that weight.", "These states are calculated without spin–orbit coupling, which would split In 5p."], "structure": {"cell": {"a": 5.393, "c": 10.884}, "sites": [["Cu", "4d", 0, 0.5, 0.25], ["Zn", "2a", 0, 0, 0], ["In", "2b", 0, 0, 0.5], ["S", "8i", 0.2381, 0.2381, 0.1339]], "relaxed_in": "r²SCAN", "starting_structure": "a calculated one from the Alexandria database"}, "values": {"filled_shells": {"Cu 3d": {"electrons_per_atom": 9.6, "centre_eV": -1.94, "lower_mark_eV": -3.7, "upper_mark_eV": -0.6}, "Zn 3d": {"electrons_per_atom": 10.0, "centre_eV": -6.78, "lower_mark_eV": -7.0, "upper_mark_eV": -5.8}, "In 5s": {"electrons_per_atom": 1.0, "centre_eV": -6.95, "lower_mark_eV": -13.7, "upper_mark_eV": -3.2}, "In 5p": {"electrons_per_atom": 1.6, "centre_eV": null, "lower_mark_eV": null, "upper_mark_eV": -1.5}, "S 3p": {"electrons_per_atom": 4.9, "centre_eV": -3.41, "lower_mark_eV": -5.8, "upper_mark_eV": -0.7}}, "states_at_the_fermi_level_per_eV_per_atom": 0.56, "mean_states_per_eV_per_atom_in_ranges_from_the_fermi_level": {"−1.5 to 0 eV": 0.95, "−0.3 to 0 eV": 0.84, "0 to 0.3 eV": 0.35, "0 to 1.5 eV": 0.084}, "shares_at_the_fermi_level_percent": {"S 3p": 51, "Cu 3d": 44, "Zn 3d": 1, "In 5p": 1, "the rest": 4}, "states_at_the_fermi_level_per_eV_per_atom_of_its_element": {"Cu 3d": 0.98, "Zn 3d": 0.031, "In 5s": 0.006, "In 5p": 0.03, "S 3p": 0.57}}, "ground_state": {"method": "r²SCAN", "program": "our DFT code", "energy_above_hull_meV_per_atom": 19, "magnetic_order": "none"}, "notes_on_the_results": {"notes": ["Part of In 5p lies far down, among the s bands, which pull its lower mark down to −13.3 eV, and can pull its centre too, which comes out at −6.41 eV, so neither is given as a value.", "Within 1.5 eV of the Fermi level the density of states, per eV and atom and averaged over about 0.1 eV, is highest (1.25) at −1.10 eV. It stays above half of that from −2.08 to −0.03 eV, which reaches beyond those 1.5 eV. Within 1.5 eV of the Fermi level it is lowest (0.000) at +1.10 eV."]}, "run_times": {"this_property": ["Our DFT code, r²SCAN single point with density of states (8 atoms, 8×8×8 k-mesh, 14×14×14 k-mesh for the density of states): 19 s on 16 vCPUs (AMD EPYC)."]}}